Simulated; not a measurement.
{"formula": "AgInTe2", "space_group": "I-42d", "property": "core-level shift in X-ray photoemission", "of": {"line": "Ag 3d", "reference": "silver, in space group 225"}, "method": {"name": "r²SCAN without spin–orbit coupling, with a core electron taken out of one atom in a supercell of 64 atoms, and the valence electrons relaxed (ΔSCF). Our own script subtracts the reference crystal's result", "program": "VASP 6.6.1, with our DFT code and pydefect 0.10.1 for a charged supercell's images", "known_error": "In our tests on 31 lines of mostly covalent crystals with a gap and no oxygen or halogen, it missed the measured shifts by 0.3 eV on average, usually too high, and by about 0.9 in diamond, AlN and ZnS, while in ionic oxides most shifts were about 1 eV too high."}, "notes": ["The hole leaves the supercell charged. The screening part includes a correction of +0.16 eV for its periodic images, with the electrons' permittivity of 9.7 to 9.9 that our DFT code gives in r²SCAN.", "Counted from the valence band's top, as the known error's measurements of such crystals are too, a shift tells as much of that top as of the atom's charge. Counted from the Fermi level, as most spectra are, the line would lie higher by up to that top's real distance from the conduction band. The top is r²SCAN's, whose error differs between kinds of state, so a small shift between two crystals with unlike tops may be the functional's.", "If the valence band's top is mainly of the p states of Te, spin–orbit coupling would raise it, and the shift with it, by tenths of an eV.", "A positive shift is a higher binding energy than the reference's. The initial-state part is from the level's depth in the ground state, and the screening part is positive where the hole is screened less well than in the reference. Satellites, vibrations and surfaces are left out.", "The level's depth is from the crystal's own cell, and the screening part from two runs of the supercell with the same settings, with the hole and without. There the hole's atom is a species of its own, and the others may have softer PAW files.", "The reference was calculated at its measured structure.", "The remaining notes are on the crystal's structure and ground state.", "r²SCAN+rVV10 puts Cu's and Ag's filled d levels too high, so such a compound's gap is typically 0.6 to 1.1 eV too narrow, and can close.", "With spin–orbit coupling a gap in r²SCAN+rVV10 is usually too narrow, so it needn't be nearer the real one than the gap without."], "values": {"binding_energy_from_the_valence_band_top_eV": 367.9, "binding_energy_shift_eV": -0.4, "initial_state_part_eV": -1.09, "screening_part_eV": 0.69, "counted_from": "the valence band's top", "reference_counted_from": "the Fermi level"}, "structure": {"cell": {"a": 6.476, "c": 12.758}, "sites": [["Ag", "4a", 0, 0, 0], ["In", "4b", 0, 0, 0.5], ["Te", "8d", 0.2457, 0.25, 0.125]], "relaxed_in": "r²SCAN+rVV10", "starting_structure": "a measured one from the Crystallography Open Database"}, "ground_state": {"method": "r²SCAN+rVV10", "program": "our DFT code", "energy_above_hull_meV_per_atom": 0, "magnetic_order": "none"}, "run_times": {"this_property": ["Our DFT code, r²SCAN DFPT permittivity and Born charges with their ground state (8 atoms, 147 k-points, 147-point k-mesh for the density and further k-points of its own for the field's response): 49 s on 16 vCPUs (AMD EPYC).", "pydefect, image-charge correction: 2 s on 4 vCPUs (AMD EPYC).", "Its runs, timed or not, include those on its reference."]}}